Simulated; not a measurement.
{"formula": "MgCo2(PO4)2", "space_group": "P2_1/c", "property": "refractive index and optical absorption", "method": {"name": "r²SCAN+U by independent particles, moved to HSE06's gap, without excitons, local fields, phonons or spin–orbit coupling", "program": "dft", "known_error": "We have no test on magnets, and in our tests on 54 other crystals with direct gaps over 1.2 eV, it missed the refractive index measured below the gap by 3% on average."}, "notes": ["In a magnet one shift for all transitions is crude, and those within an ion's own shell, which colour many such crystals, are missing.", "The onsets share the error of HSE06's gap. In our tests on 44 magnetic insulators of 3d metals, HSE06 missed the measured gap, mostly an edge of absorption, by 0.7 eV on average, and was usually too wide.", "The remaining notes are on the crystal's structure and ground state.", "In our tests on oxides, the gap in r²SCAN with a U missed measured ones by 0.5 eV on average, and was about as often too wide as too narrow.", "r²SCAN+U can choose the wrong magnetic order, or give one to a crystal that really has none."], "values": {"refractive_index_at_long_wavelengths": 1.64, "electronic_permittivity": 2.68, "refractive_index_at_589_nm": 1.65, "refractive_index_at_589_nm_by_polarisation": {"at 53° from c": 1.63, "along b": 1.66, "at 23° from a": 1.67}, "birefringence_at_long_wavelengths": 0.038, "birefringence_at_589_nm": 0.04, "abbe_number": 57, "onset_of_direct_absorption_at_1_per_μm_eV": 4.95, "onset_above_band_gap_eV": 0.01, "onset_of_direct_absorption_at_10_per_μm_eV": 6.38, "direct_absorption_at_589_nm_per_μm": 0, "efficiency_of_an_ideal_solar_cell_0.5_μm_thick_by_direct_absorption_percent": 0.0}, "structure": {"cell": {"a": 5.08, "b": 8.299, "c": 8.801, "beta": 120.46}, "sites": [["Mg", "2a", 0, 0, 0], ["Co", "4e", 0.0242, 0.1405, 0.6163], ["P", "4e", 0.3394, 0.6941, 0.3012], ["O", "4e", 0.1909, 0.6369, 0.7415], ["O", "4e", 0.196, 0.5791, 0.141], ["O", "4e", 0.2608, 0.6388, 0.4394], ["O", "4e", 0.3139, 0.1948, 0.1221]], "relaxed_in": "r²SCAN+U (U = 2.3 eV on Co)", "starting_structure": "a calculated one from the Materials Project"}, "ground_state": {"method": "r²SCAN+U", "program": "dft", "energy_above_hull_meV_per_atom": 0, "magnetic_order": "antiferromagnetic"}, "notes_on_the_results": {"notes": ["Every transition is moved up by 1.13 eV, which makes the least direct gap 4.94 eV, as in HSE06. That is also its band gap.", "The transition across r²SCAN+U's least direct gap is forbidden or nearly so: its Kane energy 2|p|²/m is under 0.01 eV. The first transition at that point whose mean Kane energy is 1 eV or more lies 2.69 eV higher.", "Some polarisation reaches 1 per μm at 4.94 eV, and at 5.36 eV all of them do, a spread of 0.41 eV. The first polarisation lies at 54° from a and the last at 54° from c, 13° apart. In between, the strongest absorption falls back to 0.42 per μm, at 5.26 eV.", "Up to 12 eV, the mean ε₂, smoothed, has peaks of 0.35 at 5.5 eV and 1.0 at 7.7 eV."]}, "run_times": {"this_property": ["HSE06 single point with band energies (52 atoms, 12 k-points, bands at 6 k-points, spin-polarised): 83 s on 32 vCPUs (AMD EPYC).", "r²SCAN+U single point with independent-particle optics, 2 runs (52 atoms, 72 k-points, spin-polarised): 2.7 min (1 k-point for the optics, 125 empty bands) and 94 min (183 empty bands) on 16 vCPUs (AMD EPYC).", "Together these used 26 vCPU-hours."]}}